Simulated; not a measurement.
{"formula": "Li2MnSiO4(CO3)", "space_group": "P2_1/m", "property": "effective masses", "method": {"name": "r²SCAN+U without spin–orbit coupling or phonons, as the bare bands' conductivity masses, averaged over each edge's carriers at 300 K", "program": "The DFT code and BoltzTraP2 26.3.1"}, "notes": ["A carrier's mass is the harmonic mean over directions.", "The distance to the next band is the least at one k-point, among the states within 0.1 eV of the edge.", "The masses are averaged over magnetic domains.", "The moments are held in their order, which a real crystal may have lost at 300 K. Another order, even of nearly the same energy, can halve or double a heavy mass.", "Values are capped at 50 mₑ. A heavier mass is only rough, and the interpolation's noise can make it far too light.", "These masses can depend strongly on the U, and with the same U two codes differed by a quarter in one of our tests. Real carriers in such a crystal may hop as small polarons, which are left out.", "The remaining notes are on the crystal's structure and ground state.", "In our tests on oxides, the gap in r²SCAN with a U missed measured ones by 0.5 eV on average, and was about as often too wide as too narrow.", "r²SCAN+U can choose the wrong magnetic order, or give one to a crystal that really has none."], "caution": "Some of these results are doubtful; see the notes after them.", "values": {"electron_mass_mₑ": "over 50", "electron_masses_by_direction_mₑ": {"along c": "over 50", "normal to the bc plane": "over 50", "along b": "over 50"}, "electron_density_of_states_mass_mₑ": 26, "effective_density_of_conduction_states_at_300_K_per_cm3": 3.4e+21, "distance_to_the_next_conduction_band_of_its_spin_eV": 0.01, "hole_mass_mₑ": 3.9, "hole_masses_by_direction_mₑ": {"along b": 1.4, "at 7° from a": 20, "at 7° from the normal to the ab plane": "over 50"}, "hole_density_of_states_mass_mₑ": 6.3, "effective_density_of_valence_states_at_300_K_per_cm3": 4e+20, "distance_to_the_next_valence_band_of_its_spin_eV": 0.13}, "structure": {"cell": {"a": 4.969, "b": 6.242, "c": 8.229, "beta": 94.07}, "sites": [["Li", "4f", 0.227, 0.0077, 0.2572], ["Mn", "2e", 0.1964, 0.25, 0.8356], ["Si", "2e", 0.7174, 0.25, 0.077], ["C", "2e", 0.2735, 0.25, 0.5517], ["O", "2e", 0.0362, 0.25, 0.6083], ["O", "2e", 0.3152, 0.25, 0.4047], ["O", "2e", 0.3878, 0.25, 0.0416], ["O", "2e", 0.4666, 0.25, 0.669], ["O", "2e", 0.8433, 0.25, 0.8992], ["O", "4f", 0.1773, 0.5457, 0.8166]], "relaxed_in": "r²SCAN+U (U = 1.7 eV on Mn)", "starting_structure": "a calculated one from the Alexandria database"}, "ground_state": {"method": "r²SCAN+U", "program": "dft", "energy_above_hull_meV_per_atom": 73, "magnetic_order": "antiferromagnetic"}, "notes_on_the_results": {"notes": ["Electrons: 69 mₑ along c, 330 normal to the bc plane and 390 along b, with a harmonic mean of 150. Their density-of-states mass, with all bands and valleys, is 26.2 mₑ. At the edge's own wavevector, the next band of its spin lies 0.03 eV higher. Among the states within 0.1 eV of the edge, that vertical distance falls to about 0.01 eV.", "Holes: 1.42 mₑ along b, 19.6 at 7° from a and 70 at 7° from the normal to the ab plane, with a harmonic mean of 3.90. Their density-of-states mass, with all bands and valleys, is 6.30 mₑ. At the edge's own wavevector, the next band of its spin lies 0.27 eV lower. Among the states within 0.1 eV of the edge, that vertical distance falls to about 0.13 eV.", "The magnetic cell is twice as large as the crystal's primitive cell. That folds the bands, so the next band can be the same one, brought from another wavevector."], "on_the_method": {"known_error": "We have no test on magnets or on bands as narrow as its electrons' and holes', whose masses depend strongly on the functional and the U, and whose real carriers often hop as small polarons."}}, "run_times": {"this_property": ["r²SCAN+U single point with band energies, 6 runs (48 atoms, 80 k-points, spin-polarised): from 53 s (bands at 1 k-point) to 4.5 min (bands at 320 k-points) on 16 vCPUs (Intel Xeon), summing to 16 min.", "BoltzTraP2, band interpolation and Boltzmann transport (48 atoms, 16 bands, 484 irreducible k-points): 8 s on 4 vCPUs (Intel Xeon).", "Together these used 4.3 vCPU-hours."]}}